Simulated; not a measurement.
{"formula": "Ba7Sn3N2", "space_group": "Cmmm", "property": "relaxed structure and formation energy", "method": {"name": "r²SCAN", "program": "dft", "known_error": "On alloys and other crystals with few anions or none in our tests, it missed measured formation enthalpies by 0.05 eV per atom and volumes by 1.5% on average. Its competing phases and elements may have used any of our builds. Put on one zero, their energies agreed within 0.13 meV per atom in nine of ten, but about one magnetic run in fifty ended in another state."}, "notes": ["A learned potential took the relaxation's first steps, and DFT finished it. No distortion of lower symmetry was looked for, except any that an order of spins or orbitals brings, so the crystal may be unstable against one.", "The values with spin–orbit coupling rest on a further run, with no atom moved. All the others leave it out.", "The hull is built from a list of measured and predicted phases of these elements, in the same method. Most of those were relaxed by a learned potential and then loosely by DFT, which in a few left the potential's cell as it was.", "The states at the Fermi level are averaged over about 0.1 eV.", "A label such as Ba1 counts that element's sites, in the structure's order.", "The formation energy is relative to bcc Ba, grey Sn and N₂ molecules.", "Our list of phases has no other structure of this formula, so none was compared."], "caution": "Some of these results are doubtful; see the notes after them.", "structure": {"cell": {"a": 5.351, "b": 26.824, "c": 5.688}, "sites": [["Ba", "2a", 0, 0, 0], ["Ba", "4i", 0, 0.2015, 0], ["Ba", "4i", 0, 0.4049, 0], ["Ba", "4j", 0, 0.1039, 0.5], ["Sn", "2c", 0.5, 0, 0.5], ["Sn", "4j", 0, 0.2873, 0.5], ["N", "4i", 0, 0.1083, 0]], "relaxed_in": "r²SCAN", "before_relaxation": {"source": "a calculated one from the Alexandria database", "space_group": "Cmmm", "cell": {"a": 5.438, "b": 27.166, "c": 5.718}, "sites": [["Ba", "2a", 0, 0, 0], ["Ba", "4i", 0, 0.2018, 0], ["Ba", "4i", 0, 0.4042, 0], ["Ba", "4j", 0, 0.1034, 0.5], ["Sn", "2c", 0.5, 0, 0.5], ["Sn", "4j", 0, 0.2868, 0.5], ["N", "4i", 0, 0.1077, 0]]}}, "values": {"formation_energy_eV_per_atom": -0.737, "energy_above_hull_meV_per_atom": 26, "cohesive_energy_eV_per_atom": 3.54, "band_gap_eV": 0.0, "states_at_fermi_level_per_eV_per_atom": 0.11, "unenhanced_sommerfeld_coefficient_mJ_per_K2_per_mol_of_atoms": 0.26, "density_g_per_cm3": 5.47, "volume_Å3_per_atom": 34.02, "magnetic_order": "none", "formation_energy_with_spin_orbit_eV_per_atom": -0.739, "band_gap_with_spin_orbit_eV": 0.0, "states_at_fermi_level_with_spin_orbit_per_eV_per_atom": 0.11, "dimensions_of_bonding": 3, "is_polar": false, "nearest_neighbours_Å": {"Ba–N": 2.5, "Sn–Sn": 3.34, "Ba–Sn": 3.66}, "neighbours": {"Ba1": "2 N at 2.90 Å (180° apart), 4 Ba at 3.70 Å and 4 Sn at 3.90 Å", "Ba2": "1 N at 2.50 Å, 6 Sn (2 at 3.66 and 4 at 3.92 Å) and 6 Ba (2 at 3.73, 2 at 3.87 and 2 at 3.91 Å)", "Ba3 and Ba4": "2 N at 2.70 to 2.85 Å (165 to 175° apart), 8 Ba at 3.70 to 3.98 Å and 4 Sn at 3.82 to 4.25 Å", "Sn1": "12 Ba (4 at 3.82, 4 at 3.86 and 4 at 3.90 Å) [cuboctahedron]", "Sn2": "2 Sn at 3.34 Å and 10 Ba at 3.66 to 4.25 Å [1 more Ba at 4.92 Å]", "N": "6 Ba at 2.50 to 2.90 Å [NBa₆ octahedron, uneven bonds, angles 82 to 98°]"}, "lowest_mixture_of_other_formulas": [{"formula": "Ba9Sn3N2", "space_group": "P-3m1", "share_of_atoms": 0.7, "formation_energy_eV_per_atom": -0.751, "structure_is_from": "Alexandria"}, {"formula": "BaSn", "space_group": "Cmcm", "share_of_atoms": 0.2, "formation_energy_eV_per_atom": -0.846, "structure_is_from": "the Materials Project"}, {"formula": "BaN2", "space_group": "C2/c", "share_of_atoms": 0.1, "formation_energy_eV_per_atom": -0.68, "structure_is_from": "the Materials Project"}], "energy_above_that_mixture_meV_per_atom": 26}, "notes_on_the_results": {"notes": ["No moments survive from a start with parallel spins.", "It has no gap, as the valence and conduction bands overlap, by at least 0.41 eV.", "With spin–orbit coupling it has no gap, as the valence and conduction bands overlap by at least 0.40 eV. Without it there is none, as they overlap by at least 0.41 eV. The two overlaps come from different k-points, so a change in them needn't all be the coupling's.", "Its bands, in r²SCAN, touch or overlap only slightly, and that functional can close a real gap."]}, "run_times": {"relaxation_and_ground_state": ["The learned potential PET-MAD, first guess at the structure, which DFT may not use (12 atoms): 14 s on 4 vCPUs (AMD EPYC).", "r²SCAN single point, 3 runs (12 atoms): from 14 s (80 k-points, light settings) to 24 s (80 k-points, spin-polarised, light settings) on 4 vCPUs (AMD EPYC), summing to 55 s.", "r²SCAN single point (12 atoms, 270 k-points): 10 s on 16 vCPUs (AMD EPYC).", "r²SCAN relaxation (12 atoms, 100 k-points, 6 steps): 15 s on 16 vCPUs (AMD EPYC).", "r²SCAN single point with band energies, 3 runs (12 atoms, 189 k-points): from 8 s (bands at 7 k-points) to 16 s (bands at 123 k-points) on 16 vCPUs (AMD EPYC), summing to 34 s.", "r²SCAN single point with density of states (12 atoms, 60 k-points, 480-point k-mesh for the density of states): 12 s on 16 vCPUs (AMD EPYC).", "r²SCAN+SOC single point with density of states (12 atoms, 60 k-points, 480-point k-mesh for the density of states): 58 s on 16 vCPUs (AMD EPYC).", "r²SCAN+SOC single point with band energies (12 atoms, 60 k-points, bands at 12 k-points): 18 s on 16 vCPUs (AMD EPYC).", "Together these used 44 vCPU-minutes."]}}